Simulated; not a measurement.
{"formula": "BiCoSeO6", "space_group": "P-31c", "property": "surface energy and band edges", "of": {"face": "(0 0 0 1)", "termination": "half a plane of Bi, with 3 O at 1.48 Å beneath it as cut"}, "method": {"name": "r²SCAN+U (U = 2.3 eV on Co) on a slab, with HSE06 for the band edges that are marked so", "program": "dft", "known_error": "In our tests on ten faces, ionisation energies were on average 0.4 eV off in HSE06 and 0.8 in r²SCAN, and up to 1.1 and 1.7 too low (MgO), and seven faces' affinities 0.3 and 0.4 eV off on average, and up to 0.9 and 1.2; the surface energy is untested. No slab in those tests had a U."}, "notes": ["The band edges are the crystal's own, and leave out the face's states in the gap.", "The cut leaves half of one plane on each side, and a face that ends in a whole plane can have very different values.", "The cut breaks 14.4 Bi–O (2.36 Å) bonds per nm², for the two new faces together.", "With a U, the d or f electrons at a face may have several states, and no other was sought.", "The slab is bare and stoichiometric. A learned potential (PET-OMat) chose its cut and starting positions, from which r²SCAN+U relaxed it, with its middle held. A reconstruction may have been missed.", "The remaining notes are on the crystal's structure and ground state.", "In a compound of low-spin Fe, Co or Ni without moments, the gap in r²SCAN+U can be too wide as well as too narrow.", "With spin–orbit coupling a gap in r²SCAN+U is usually too narrow, so it needn't be nearer the real one than the gap without."], "caution": "Some of these results are doubtful; see the notes after them.", "structure": {"cell": {"a": 4.902, "c": 10.017}, "sites": [["Bi", "2b", 0, 0, 0], ["Co", "2c", "1/3", "2/3", 0.25], ["Se", "2d", "2/3", "1/3", 0.25], ["O", "12i", 0.0131, 0.3821, 0.6477]], "relaxed_in": "r²SCAN+U (U = 2.3 eV on Co)", "starting_structure": "a guess, made by putting other elements into another crystal's structure, and relaxing or resizing it with learned potentials", "slab": {"atoms": 108, "thickness_A": 30.1, "surface_cell": {"a": 4.9, "b": 8.49, "gamma": 90.0}}}, "values": {"surface_energy_J_per_m2": 0.81, "ionisation_energy_eV": 5.19, "electron_affinity_eV": 2.99, "ionisation_energy_hse06_eV": 5.62, "electron_affinity_hse06_eV": 2.58, "gap_at_face_eV": 2.09, "filled_surface_states_above_valence_top_eV": 0.11, "tensile_surface_stress_averaged_over_directions_N_per_m": -0.1, "outer_atoms_move_out_from_slab_middle_A": {"Bi": -0.4}}, "ground_state": {"method": "r²SCAN+U", "program": "dft", "energy_above_hull_meV_per_atom": 38, "magnetic_order": "none"}, "notes_on_the_results": {"notes": ["The band edges in HSE06 rest on its gap for the crystal, of 3.05 eV. If this gap lies between the filled and the empty d levels of Co, HSE06 may overstate it, since in pyrite it sets such levels over 1 eV farther apart than GW does (Zhang and Jiang, 2021, Front. Chem. 9, 747972).", "The values leave out spin–orbit coupling, which takes the crystal's gap from 2.20 to 2.01 eV, and can move both band edges."]}, "run_times": {"this_property": ["The learned potential PET-OMat, first guess at the structure, which DFT may not use (18 atoms): 8 s on 4 vCPUs (AMD EPYC).", "The learned potential PET-OMat, screening and relaxations of candidate slabs, 3 runs (at most 128 atoms): from 2.0 min (1 face) to 8.6 min (13 faces) on 16 vCPUs, summing to 13 min.", "r²SCAN+U relaxation in a fixed cell, 8 runs (8 k-points, cell with vacuum): from 31 s (72 atoms, 6 steps) to 1.8 min (72 atoms, 8 steps) on 16 vCPUs, summing to 8.5 min.", "r²SCAN+U single point, 13 runs: from 12 s (54 atoms, 6 k-points, cell with vacuum) to 58 s (108 atoms, 15 k-points, cell with vacuum) on 16 vCPUs, summing to 6.5 min.", "r²SCAN+U single point, 2 runs (18 atoms): 22 s (60 k-points) and 28 s (80 k-points) on 4 vCPUs (Intel Xeon).", "r²SCAN+U single point with band energies, 4 runs (cell with vacuum): from 74 s (90 atoms, 10 k-points, bands at 22 k-points) to 3.0 min (108 atoms, 15 k-points, bands at 29 k-points) on 16 vCPUs, summing to 7.7 min.", "r²SCAN+U single point with band energies (18 atoms, 48 k-points, bands at 1 k-point): 11 s on 4 vCPUs (Intel Xeon).", "HSE06 single point, 5 runs: from 16 s (18 atoms, 48 k-points) to 2.5 min (72 atoms, 6 k-points, cell with vacuum) on 16 vCPUs, summing to 8.3 min.", "Together these used 12 vCPU-hours.", "These runs were for 4 cuts of its faces together."]}}